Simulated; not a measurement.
{"material": "amorphous SiO₂/largely crystalline HfO₂ with an oxide layer of 75% Ta and 25% Ba", "family": "dipole layers between amorphous silica and largely crystalline hafnia", "design": {"dopant": "Ta", "codopant": "Ba", "share": 25}, "added_cations_1e14_per_cm2": {"Ba": 1.81, "Ta": 5.44}, "method": "Learned potentials made this structure. NEP89 quenched the two films, and PET-MAD relaxed them, and then, with every mass set to 25 u, melted the middle of the stack at 5000 K, held it at 3200 K for 4.5 ps, cooled it to 1400 K in 9 ps and then to 100 K, and relaxed it. r²SCAN at 500 eV (PAW, Γ point, dipole correction) then relaxed it for up to 12 steps, towards 0.12 eV/Å. Atoms tagged 0 stayed where the potentials put them, and those tagged 2 moved as one body. The undoped stacks' and crystalline oxides' values were calculated beforehand in the DFT code, with the same PAW files. A threshold shift is the vacuum step of a blank, which is the same stack with a layer of HfO₂, less this stack's.", "check_against_measurements": "This method missed its check: for six elements, differences between mean shifts were 0.32 V off, where 0.25 was allowed and predicting no change gives 0.44. That supports a large change's direction, and not its size. The other quantities are unchecked. No measured shift was compared for Ba.", "limits": "There is no silicon channel, gate metal or fixed charge, and the layer was put at the interface by hand. The potentials have no explicit long-range electrostatics. PET-MAD's energies favour large dipoles more than r²SCAN's do, so it probably exaggerates differences between layers. The slab's free faces can set its gap. The melt's height is fixed by an assumed volume for each oxide, which the added thickness mostly repeats.", "note": "This is one small glass. Its step scatters from glass to glass by 0.6 to 1.2 V, depending on the layer, so only the mean of many is a prediction. A state's shares are as the DFT code divides it among the atoms, and another division would give other shares.", "zero_of_the_shifts": "The blank only adds HfO₂ to HfO₂, which should shift nothing, yet its vacuum step lies 0.26 ± 0.05 V from that of the stack with no layer, for an unknown cause. So the zero of these shifts is unsure by about that much, and those from the blank were mostly more negative than the measured ones.", "threshold_shift_of_all_cells_V": {"mean": -0.51, "standard_error": 0.082, "cells": 127, "mean_from_the_stack_with_no_layer": -0.246}, "r2SCAN": {"vacuum_step_hafnia_less_silica_eV": -1.32, "slab_gap_eV": 3.753, "highest_filled_state_shares": {"Si": 0.0, "O": 0.95, "Hf": 0.01, "Ta": 0.03, "Ba": 0.0}, "lowest_empty_state_shares": {"Si": 0.0, "O": 0.38, "Hf": 0.09, "Ta": 0.53, "Ba": 0.0}, "threshold_shift_V": -0.475, "largest_force_left_eV_per_angstrom": 0.099, "dopants": {"Ba": {"effective_coordination_number": 6.08, "oxygen_bond_angstrom": 2.753, "share_of_its_oxygens_on_Si": 0.0, "share_of_its_oxygens_on_Hf": 0.64}, "Ta": {"effective_coordination_number": 4.67, "oxygen_bond_angstrom": 1.911, "share_of_its_oxygens_on_Si": 0.04, "share_of_its_oxygens_on_Hf": 0.67}}, "Si_O_Si_bridges": 47, "oxygens_on_one_Si": 2, "O_O_bonds": 0}, "structure_from_the_learned_potentials": {"cell_angstrom": [10.5, 10.5, 30.0], "elements": "Si O O Si O O Si O O O O O O O O O O O Si Si O Si O O O O Si Si O O Si O O Si Si O Si O Si Si O O O O Si Si O O O O O O O Si Si O O O Si Si Si O O Si O O O Si O O O Si O O O O Hf O O O O Hf O O O O Hf O O O O O O Hf O Hf O O Hf O O O O Hf Hf Hf Hf Hf O Hf Hf Hf Hf O Hf Hf Hf O Hf O O O O Hf O Hf O O O O O O O O O O Hf O O Hf O Hf O O O O O Ta O Ta O O Ba Ta O O Ta Ta O O Ba O O O O O Ta O O", "tags": "0010011010001101100100001001101110110010011110000110110111001001011101011112112111121122221212222122122211212111212211221112211122121222112221121111111111111111111111111", "positions_angstrom": [[9.808, 4.388, 6.148], [6.827, 3.411, 7.942], [9.998, 5.246, 10.158], [0.954, 9.727, 6.596], [6.502, 7.398, 5.6], [4.956, 6.814, 10.026], [3.018, 4.513, 9.322], [2.878, 5.903, 8.504], [8.578, 7.591, 9.936], [0.759, 0.532, 5.61], [5.803, 4.938, 6.152], [9.678, 7.114, 7.604], [8.123, 4.585, 12.038], [4.373, 1.106, 11.699], [9.866, 4.404, 7.763], [3.032, 8.343, 9.357], [9.72, 1.269, 12.073], [4.779, 7.23, 7.437], [6.358, 0.833, 6.584], [8.708, 0.225, 11.317], [8.28, 4.0, 5.754], [10.03, 7.358, 6.041], [0.396, 3.266, 5.656], [7.738, 0.859, 7.483], [6.152, 4.572, 10.211], [0.888, 8.255, 5.915], [6.811, 3.658, 6.346], [9.668, 7.886, 11.132], [2.331, 9.979, 11.305], [4.859, 0.7, 7.3], [10.481, 4.04, 9.191], [9.699, 7.974, 20.864], [5.575, 5.442, 12.486], [3.263, 0.778, 7.734], [5.818, 3.393, 9.172], [3.534, 4.802, 10.862], [3.914, 7.117, 8.78], [10.159, 9.804, 7.618], [5.924, 1.586, 11.494], [6.037, 6.415, 6.795], [4.265, 3.652, 8.761], [0.086, 3.869, 12.308], [6.043, 1.998, 9.935], [1.592, 3.84, 9.158], [5.029, 5.489, 10.947], [0.844, 1.93, 6.461], [7.196, 6.24, 7.954], [6.655, 10.052, 5.603], [10.175, 5.834, 5.474], [1.784, 1.989, 11.432], [8.164, 8.065, 18.867], [2.39, 1.992, 7.024], [0.674, 8.098, 10.572], [2.927, 0.92, 10.942], [7.415, 8.677, 5.997], [9.103, 9.238, 11.824], [10.048, 2.73, 10.044], [3.175, 0.995, 9.337], [9.21, 0.554, 8.13], [8.287, 7.394, 8.372], [0.21, 2.427, 11.513], [6.299, 2.237, 5.739], [8.869, 8.301, 5.353], [2.243, 8.455, 10.793], [10.222, 1.77, 7.66], [7.005, 4.347, 14.43], [7.146, 0.534, 11.73], [6.77, 4.318, 12.848], [7.6, 8.695, 7.639], [8.945, 0.312, 9.707], [2.43, 9.941, 7.264], [9.628, 5.084, 11.74], [2.765, 5.534, 20.953], [9.516, 9.706, 17.443], [6.535, 6.781, 16.864], [6.226, 9.01, 24.636], [7.652, 3.886, 16.273], [0.527, 7.778, 18.79], [2.728, 9.013, 24.638], [7.825, 1.911, 16.25], [2.394, 2.704, 20.176], [0.944, 1.391, 20.498], [7.949, 5.32, 19.155], [4.472, 6.608, 22.634], [1.001, 5.027, 18.986], [1.125, 10.153, 19.296], [4.471, 2.61, 24.21], [9.724, 6.572, 24.595], [0.974, 9.332, 22.825], [2.724, 3.758, 24.647], [4.737, 8.084, 18.687], [6.222, 1.317, 24.581], [2.701, 8.0, 20.269], [2.725, 10.447, 23.104], [0.967, 1.362, 22.625], [6.226, 10.448, 23.108], [4.47, 1.357, 22.624], [6.012, 4.214, 17.199], [9.726, 10.452, 23.111], [9.726, 9.015, 24.642], [6.28, 8.014, 20.64], [4.475, 9.33, 22.819], [7.975, 1.361, 22.628], [4.476, 7.864, 24.214], [7.95, 1.652, 20.566], [6.208, 9.519, 19.213], [0.972, 2.61, 24.215], [4.484, 6.613, 17.035], [6.219, 3.758, 24.637], [1.006, 6.583, 20.446], [7.958, 6.762, 20.555], [9.619, 4.086, 19.146], [7.977, 7.864, 24.215], [4.349, 10.472, 19.071], [6.223, 5.198, 23.114], [2.723, 5.199, 23.12], [6.19, 4.118, 19.278], [9.764, 5.443, 20.907], [0.975, 7.866, 24.22], [9.722, 1.319, 24.585], [6.181, 5.485, 20.98], [2.243, 2.76, 17.266], [10.358, 1.967, 18.519], [9.724, 5.202, 23.121], [7.978, 6.61, 22.632], [2.888, 4.101, 18.671], [9.709, 2.739, 20.761], [6.187, 0.241, 20.898], [7.975, 4.084, 22.828], [7.979, 9.333, 22.822], [9.719, 0.105, 20.943], [2.725, 6.571, 24.591], [1.762, 8.187, 14.603], [2.72, 1.316, 24.576], [0.974, 4.085, 22.833], [6.228, 6.568, 24.585], [4.471, 6.858, 20.525], [8.058, 0.23, 19.083], [4.47, 4.081, 22.822], [7.973, 2.612, 24.215], [9.722, 3.761, 24.647], [4.336, 1.527, 20.481], [4.538, 5.525, 18.995], [0.97, 6.613, 22.637], [2.592, 1.6, 14.718], [9.385, 4.419, 17.069], [7.889, 2.81, 18.768], [9.074, 1.107, 17.402], [2.141, 5.478, 14.047], [2.866, 9.121, 18.602], [6.24, 2.736, 20.79], [3.192, 5.105, 16.895], [0.637, 6.451, 16.283], [7.797, 8.122, 16.912], [2.723, 0.37, 21.086], [10.38, 1.202, 15.978], [1.751, 1.291, 16.262], [2.909, 7.104, 13.817], [4.54, 2.893, 18.972], [2.793, 7.759, 17.335], [3.913, 3.756, 14.767], [2.957, 7.526, 11.906], [6.659, 9.604, 17.141], [8.945, 7.673, 15.613], [6.109, 2.853, 12.51], [2.496, 10.3, 17.104], [9.884, 9.225, 19.408], [9.722, 6.642, 12.21], [4.378, 6.884, 15.025]]}, "structure_after_r2SCAN": {"cell_angstrom": [10.5, 10.5, 30.0], "elements": "Si O O Si O O Si O O O O O O O O O O O Si Si O Si O O O O Si Si O O Si O O Si Si O Si O Si Si O O O O Si Si O O O O O O O Si Si O O O Si Si Si O O Si O O O Si O O O Si O O O O Hf O O O O Hf O O O O Hf O O O O O O Hf O Hf O O Hf O O O O Hf Hf Hf Hf Hf O Hf Hf Hf Hf O Hf Hf Hf O Hf O O O O Hf O Hf O O O O O O O O O O Hf O O Hf O Hf O O O O O Ta O Ta O O Ba Ta O O Ta Ta O O Ba O O O O O Ta O O", "tags": "0010011010001101100100001001101110110010011110000110110111001001011101011112112111121122221212222122122211212111212211221112211122121222112221121111111111111111111111111", "positions_angstrom": [[9.808, 4.388, 6.148], [6.827, 3.411, 7.942], [9.897, 5.209, 10.167], [0.954, 9.727, 6.596], [6.502, 7.398, 5.6], [4.934, 6.834, 10.045], [3.012, 4.512, 9.32], [2.878, 5.903, 8.504], [8.526, 7.574, 9.941], [0.759, 0.532, 5.61], [5.803, 4.938, 6.152], [9.678, 7.114, 7.604], [8.095, 4.639, 12.198], [4.36, 1.082, 11.685], [9.866, 4.404, 7.763], [3.013, 8.34, 9.339], [9.719, 1.258, 12.068], [4.779, 7.23, 7.437], [6.358, 0.833, 6.584], [8.694, 0.226, 11.316], [8.28, 4.0, 5.754], [10.03, 7.358, 6.041], [0.396, 3.266, 5.656], [7.738, 0.859, 7.483], [6.15, 4.589, 10.21], [0.888, 8.255, 5.915], [6.811, 3.658, 6.346], [9.63, 7.897, 11.108], [2.277, 9.989, 11.258], [4.859, 0.7, 7.3], [10.457, 4.037, 9.2], [9.004, 8.067, 20.933], [5.538, 5.473, 12.484], [3.263, 0.778, 7.734], [5.818, 3.403, 9.176], [3.527, 4.806, 10.856], [3.914, 7.117, 8.78], [10.159, 9.804, 7.618], [5.906, 1.584, 11.482], [6.037, 6.415, 6.795], [4.265, 3.652, 8.761], [0.054, 3.86, 12.301], [6.025, 2.002, 9.925], [1.572, 3.864, 9.174], [5.017, 5.499, 10.948], [0.844, 1.93, 6.461], [7.196, 6.24, 7.954], [6.655, 10.052, 5.603], [10.175, 5.834, 5.474], [1.78, 2.001, 11.427], [7.428, 8.151, 18.9], [2.39, 1.992, 7.024], [0.586, 8.155, 10.446], [2.911, 0.923, 10.93], [7.415, 8.677, 5.997], [9.067, 9.234, 11.824], [10.047, 2.71, 10.036], [3.169, 1.006, 9.33], [9.21, 0.554, 8.13], [8.287, 7.394, 8.372], [0.201, 2.422, 11.508], [6.299, 2.237, 5.739], [8.869, 8.301, 5.353], [2.153, 8.474, 10.725], [10.222, 1.77, 7.66], [6.757, 4.326, 14.487], [7.134, 0.541, 11.716], [6.679, 4.328, 12.892], [7.6, 8.695, 7.639], [8.94, 0.302, 9.705], [2.43, 9.941, 7.264], [9.586, 5.083, 11.766], [2.165, 5.561, 20.861], [8.875, 9.602, 17.35], [5.762, 6.846, 17.013], [5.603, 9.061, 24.601], [7.174, 3.778, 16.341], [-0.338, 7.694, 18.8], [2.105, 9.064, 24.603], [7.332, 1.804, 16.239], [1.78, 2.756, 20.172], [0.298, 1.444, 20.434], [7.344, 5.425, 19.076], [3.85, 6.658, 22.598], [0.349, 5.114, 19.027], [0.406, 10.1, 19.309], [3.848, 2.661, 24.175], [9.101, 6.622, 24.56], [0.352, 9.383, 22.79], [2.102, 3.809, 24.612], [4.06, 8.309, 18.836], [5.599, 1.368, 24.546], [2.007, 8.057, 20.278], [2.102, 10.498, 23.069], [0.344, 1.413, 22.59], [5.604, 10.499, 23.073], [3.848, 1.408, 22.589], [5.464, 4.133, 17.132], [9.103, 10.502, 23.076], [9.103, 9.066, 24.607], [5.647, 8.076, 20.696], [3.853, 9.381, 22.784], [7.352, 1.412, 22.593], [3.853, 7.915, 24.179], [7.349, 1.707, 20.518], [5.664, 9.591, 19.268], [0.349, 2.66, 24.18], [3.723, 7.048, 17.104], [5.596, 3.809, 24.602], [0.346, 6.668, 20.431], [7.303, 6.797, 20.543], [9.001, 4.174, 19.132], [7.354, 7.915, 24.18], [3.909, 10.715, 19.098], [5.6, 5.249, 23.079], [2.1, 5.25, 23.085], [5.586, 4.207, 19.202], [9.098, 5.508, 20.898], [0.352, 7.917, 24.185], [9.1, 1.37, 24.55], [5.57, 5.531, 20.952], [1.582, 3.199, 17.226], [9.834, 1.921, 18.466], [9.102, 5.252, 23.086], [7.355, 6.661, 22.598], [2.271, 4.382, 18.762], [9.135, 2.786, 20.701], [5.706, 0.285, 20.919], [7.352, 4.135, 22.792], [7.356, 9.384, 22.787], [9.08, 0.177, 20.936], [2.102, 6.622, 24.556], [1.11, 8.275, 14.442], [2.098, 1.367, 24.54], [0.351, 4.136, 22.798], [5.605, 6.619, 24.55], [3.841, 6.966, 20.526], [7.538, 0.27, 19.03], [3.847, 4.132, 22.787], [7.35, 2.663, 24.18], [9.099, 3.812, 24.612], [3.697, 1.726, 20.455], [3.994, 5.719, 18.952], [0.348, 6.663, 22.602], [2.271, 1.809, 14.89], [8.876, 4.426, 17.071], [7.298, 2.917, 18.768], [8.646, 0.998, 17.279], [1.752, 5.593, 14.094], [2.308, 9.489, 18.824], [5.6, 2.782, 20.703], [2.5, 5.527, 17.006], [0.001, 6.653, 16.23], [7.081, 8.131, 16.914], [2.13, 0.343, 20.937], [9.941, 1.195, 15.89], [1.253, 1.615, 16.346], [2.399, 7.254, 13.798], [3.861, 3.106, 18.964], [2.082, 8.278, 17.425], [3.556, 3.995, 15.032], [2.734, 7.523, 11.888], [5.971, 9.624, 17.129], [8.134, 7.588, 15.569], [6.094, 2.863, 12.467], [1.993, 10.838, 17.451], [9.165, 9.232, 19.435], [9.75, 6.656, 12.185], [3.782, 7.276, 15.099]]}, "run_times": ["melt and quench of 2 cells with the learned potential PET-MAD, 64 runs (169 atoms): 2,035 to 5,130 s each on 4 vCPUs (AMD EPYC, Intel Xeon).", "r²SCAN relaxation, 128 runs (169 atoms): 124 to 1,449 s each on 16 vCPUs (AMD EPYC, Intel Xeon).", "HSE06 single point, 4 runs (169 atoms): 440 to 736 s each on 16 vCPUs (AMD EPYC, Intel Xeon)."]}